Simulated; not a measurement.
{"formula": "LaIn2GaBr6", "space_group": "R3", "property": "effective masses", "method": {"name": "r²SCAN+rVV10 without spin–orbit coupling or phonons, as the bare bands' conductivity masses, averaged over each edge's carriers at 300 K", "program": "The DFT code and BoltzTraP2 26.3.1", "known_error": "In our tests against HSE06 with spin–orbit coupling, r²SCAN's mean masses were 8% off for the electrons of 12 semiconductors and 13% off for the holes of nine, which were mostly too light."}, "notes": ["A carrier's mass is the harmonic mean over directions.", "The distance to the next band is the least at one k-point, among the states within 0.1 eV of the edge.", "Spin–orbit coupling on its heavy atoms can change the masses markedly.", "Coordinates of k are in the reciprocal axes of the conventional cell.", "The remaining notes are on the crystal's structure and ground state.", "The gap of a halide in r²SCAN+rVV10 is typically 25 to 35% too narrow, by our tests."], "caution": "Some of these results are doubtful; see the notes after them.", "structure": {"cell": {"a": 8.24, "c": 18.194}, "sites": [["La", "3a", 0, 0, 0], ["In", "3a", 0, 0, 0.2335], ["In", "3a", 0, 0, 0.7175], ["Ga", "3a", 0, 0, 0.4869], ["Br", "9b", 0.0157, 0.4108, 0.2603], ["Br", "9b", 0.054, 0.6488, 0.7723]], "relaxed_in": "r²SCAN+rVV10", "starting_structure": "a calculated one from the Alexandria database"}, "values": {"electron_mass_mₑ": 2.7, "electron_masses_by_direction_mₑ": {"in the ab plane": 4.6, "along c": 1.5}, "electron_density_of_states_mass_mₑ": 4.8, "effective_density_of_conduction_states_at_300_K_per_cm3": 2.6e+20, "conduction_bottom_at": "zone-boundary point k = (0, 0, 1.5)", "distance_to_the_next_conduction_band_eV": 0.06, "hole_mass_mₑ": 1.0, "hole_masses_by_direction_mₑ": {"in the ab plane": 0.78, "along c": 2.5}, "hole_density_of_states_mass_mₑ": 1.0, "effective_density_of_valence_states_at_300_K_per_cm3": 2.6e+19, "valence_top_at": "zone-boundary point k = (0, 0, 1.5)", "distance_to_the_next_valence_band_eV": 0.17}, "ground_state": {"method": "r²SCAN+rVV10", "program": "dft", "energy_above_hull_meV_per_atom": 114, "magnetic_order": "none"}, "notes_on_the_results": {"notes": ["HSE06 puts the conduction bottom near k = (0.3, −0.18, 1.43), so the electrons' masses may differ from these.", "The remaining notes are on the crystal's structure and ground state.", "The crystal's relaxation moved far from the starting structure."]}, "run_times": {"this_property": ["r²SCAN+rVV10 single point with band energies (10 atoms, 3×3×3 k-mesh, bands at 30 k-points): 16 s on 4 vCPUs (Intel Xeon).", "r²SCAN+rVV10 single point with band energies, 4 runs (10 atoms, 3×3×3 k-mesh): from 17 s (bands at 259 k-points) to 37 s (bands at 320 k-points) on 16 vCPUs (Intel Xeon), summing to 1.8 min.", "BoltzTraP2, band interpolation and Boltzmann transport (10 atoms, 11 bands, 475 irreducible k-points): 5 s on 4 vCPUs (AMD EPYC).", "Together these used 31 vCPU-minutes."]}}